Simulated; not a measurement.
{"formula": "SnV3Br8", "space_group": "R-3m", "property": "magnetic ground state among collinear orders", "method": {"name": "r²SCAN+U+rVV10 (U = 1 eV on V)", "program": "dft", "known_error": "On oxides and halides with a U in our tests, it told rightly whether a magnet has a net moment or is an antiferromagnet in 158 of 184, missed measured ordered moments by 0.3 μB on average, and gave an order to 10 of 11 that really have none. Its competing phases and elements may have used any of our builds. Put on one zero, their energies agreed within 0.13 meV per atom in nine of ten, but about one magnetic run in fifty ended in another state."}, "notes": ["The moments are spins alone, and a site's is that within a sphere whose radius is about 0.4 of its atom's shortest bond.", "The values with spin–orbit coupling rest on a further run, with no atom moved and the spins started along c. All the others leave it out.", "In our tests on five chlorides and bromides, the gap in r²SCAN with a U was up to 1.5 eV too narrow."], "caution": "Some of these results are doubtful; see the notes after them.", "structure": {"cell": {"a": 7.895, "c": 18.718}, "sites": [["Sn", "3a", 0, 0, 0], ["V", "9e", 0.5, 0, 0], ["Br", "6c", 0, 0, 0.2559], ["Br", "18h", 0.1522, 0.8478, 0.5847]], "relaxed_in": "r²SCAN+U+rVV10 (U = 1 eV on V)", "starting_structure": "a calculated one from the Alexandria database"}, "values": {"magnetic_order": "antiferromagnetic", "kind_of_order_is_decided_in_this_method": false, "net_moment_μB_per_formula_unit": 0.0, "site_moments_μB": {"V": [2.62, -2.62]}, "with_spin_orbit": {"sizes_of_spin_moments_μB": {"V": 2.62}}, "without_it_on_the_same_k_points": {"sizes_of_spin_moments_μB": {"V": 2.62}}, "list_of_orders": [{"order": "the ground state's order (spins opposed in none of the V–V pairs at 3.95 Å and all at 6.65 Å)", "energy_meV_per_magnetic_atom": -0.4}, {"order": "parallel spins", "energy_meV_per_magnetic_atom": 0}, {"order": "spins opposed in 1/3 of the V–V pairs at 3.95 Å and 2/3 at 6.65 Å", "energy_meV_per_magnetic_atom": 1.2}, {"order": "spins opposed in 1/3 of the V–V pairs at 3.95 Å and 5/6 at 6.65 Å", "energy_meV_per_magnetic_atom": 1.3}]}, "ground_state": {"method": "r²SCAN+U+rVV10", "program": "dft", "energy_above_hull_meV_per_atom": 47}, "notes_on_the_results": {"notes": ["By their coarse meshes of k-points, the list's energies can be several meV off.", "The crystal's relaxation began in space group C2/m with 12 atoms in the primitive cell, and ended within 0.03 Å of the higher symmetry of space group R-3m.", "The magnetic order is undecided, since the lowest states are too close to rank with confidence. One of them has a net moment of 9.0 μB per formula unit, and the values are for another. Spins are parallel out to 3.95 Å, and opposed in all of the V–V pairs at 6.64 Å and in none at 6.84 Å. The spins form alternating (001) layers, 6.2 Å apart.", "This is the lowest state found from 14 collinear starts. The list's distances and energies, per V, are from rougher runs with fewer k-points, on the structure relaxed from parallel spins. With the two compared states relaxed and with the full k-points, this state lies 0.4 meV per V below parallel spins. The gap depends on the order: in r²SCAN+U+rVV10 and on the same k-points, another state, with a net moment of 9.0 μB per formula unit, has a gap that is 0.37 eV narrower. The list leaves out further states, from +3.3 up."]}}